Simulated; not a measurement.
{"formula": "SrMoO4", "space_group": "I4_1/a", "property": "the phonon spectrum, its stability, and the vibrational entropy and zero-point energy", "method": {"name": "harmonic phonons, starting from the crystal as relaxed in r²SCAN", "program": "dft", "settings": {"functional": "PBEsol"}, "run_in": "PBEsol", "as_run": ["The crystal was first relaxed again in that method, from 14.62 to 14.37 Å³ per atom.", "The LO–TO splitting is from Born charges and ε∞ found by perturbation theory with PBEsol."], "by_quantity": ["standard entropy: PBEsol, harmonic, at 298 K, on the crystal relaxed again in that", "heat capacity: PBEsol, harmonic, at constant volume, at 298 K, on the crystal relaxed again in that", "highest phonon at Γ without LO–TO splitting: PBEsol, harmonic, on the crystal relaxed again in that"], "in_general": "Force constants come from frozen waves, after relaxing the crystal again if the functional is another, and the LO–TO splitting from Born charges. Anharmonicity is left out, so a structure that heat keeps stable can have imaginary modes. Soft modes depend strongly on the cell, and therefore on the functional. Nine in ten simple crystals' entropies lie within 6% of measured ones (76 tests; CRC Handbook; Robie and Hemingway, 1995). The DFT code gives the forces and Born charges. Our own scripts find the force constants and frequencies at the calculated wavevectors. phonopy interpolates between them, and the scripts sum over its modes."}, "notes": ["Harmonic phonons with PBEsol, by frozen waves at 4 distinct wavevectors, interpolated by phonopy from a superlattice that is at least 10 Å across. The crystal was first relaxed again in that method, from 14.62 to 14.37 Å³ per atom. The LO–TO splitting is from Born charges and ε∞ found by perturbation theory with PBEsol.", "Dispersion: every mode's frequency in cm⁻¹ along three lines from Γ, in the reciprocal axes of the conventional cell, up to the wave that doubles the primitive cell. A point with * is interpolated. At ζ = 0 the modes have the field of a long wave along that line."], "structure": {"origin_choice": 2, "cell": {"a": 5.411, "c": 11.987}, "sites": [["Sr", "4a", 0, 0.25, 0.125], ["Mo", "4b", 0, 0.25, 0.625], ["O", "16f", 0.138, 0.0137, 0.7065]], "relaxed_in": "r²SCAN", "starting_structure": "a measured one from the Crystallography Open Database"}, "values": {"has_no_imaginary_phonon_by_PBEsol": true, "lowest_optical_phonon_at_Γ_(negative_if_imaginary)_by_PBEsol_in_cm⁻¹": 91, "highest_phonon_at_Γ_without_the_LO_shift_by_PBEsol_in_cm⁻¹": 887, "lowest_phonon_among_the_waves_that_double_the_cell_(negative_if_imaginary)_by_PBEsol_in_cm⁻¹": 61, "most_imaginary_phonon_(negative_or_0_if_there_is_none)_by_PBEsol_in_cm⁻¹": 0, "top_of_the_phonon_spectrum_by_PBEsol_in_cm⁻¹": 903, "mean_phonon_frequency_by_PBEsol_in_cm⁻¹": 352, "ratio_of_the_lowest_phonon_gap's_upper_edge_to_its_lower_(1_if_there_is_no_gap)_by_PBEsol": 1.06, "zero-point_energy_by_PBEsol_in_meV_per_atom": 65.5, "vibrational_entropy_at_298_K_by_PBEsol_in_J/(K·mol_of_atoms)": 23.0, "harmonic_heat_capacity_at_298_K_by_PBEsol_in_J/(K·mol_of_atoms)": 19.1}, "notes_on_the_results": {"notes": ["Structure in PBEsol: {\"group\": \"I4_1/a\", \"origin\": 2, \"cell\": {\"a\": 5.382, \"c\": 11.903}, \"sites\": [[\"Sr\", \"4a\", 0, 0.25, 0.125], [\"Mo\", \"4b\", 0, 0.25, 0.625], [\"O\", \"16f\", 0.1396, 0.0128, 0.7072]]} Neighbours: Sr has 8 O (4 at 2.56 and 4 at 2.59 Å) [SrO₈ triangular dodecahedron]. Mo has 4 O at 1.78 Å [MoO₄ tetrahedron]. O has 1 Mo at 1.78 Å and 2 Sr at 2.56 and 2.59 Å. The shortest Sr–Mo distance is 3.81 Å.", "Stability: no mode is imaginary at the wavevectors that were calculated, and the interpolation finds none between them, though it can miss a weak instability to a uniform strain.", "At Γ the optical modes are at 91, 112 (×2), 127 (×2), 137 (×2), 150, 159, 160 (×2), 184, 229, 232 (×2), 254, 308 (×2), 316, 322, 358, 372 (×2), 391, 391, 786, 794 (×2), 802 (×2), 839, 887 and 887 cm⁻¹. That is without the field of a longitudinal wave, with which the highest is 903 cm⁻¹. No mode elsewhere is higher.", "On the zone's boundary, where a wave doubles the cell, the lowest mode at each point is 61 cm⁻¹ at q = (0, 0, 1), 67 cm⁻¹ at q = (1/2, 0, 1/2) and 77 cm⁻¹ at q = (1/2, 1/2, 0). The softest has 41% of its kinetic energy on Mo, 31% on Sr and 28% on O, and moves the atoms mostly perpendicular to c. Here q is in the reciprocal axes of the conventional cell.", "Branches, with each element's share of their kinetic energy: 18 from 0 to 239 cm⁻¹ (44% O, 33% Sr, 23% Mo); 10 from 254 to 401 cm⁻¹ (93% O); 8 from 781 to 903 cm⁻¹ (84% O, 16% Mo). The widest gap between them spans 380 cm⁻¹. The lowest gap runs from 239 to 254 cm⁻¹, and the frequency of its upper edge is 1.06 times that of its lower edge.", "The mean frequency is 352 cm⁻¹. By element it is 132 for Sr, 282 for Mo and 425 for O. At 298 K the root-mean-square displacement along one axis, averaged over all directions, is 0.089 Å for Sr, 0.083 Å for Mo and 0.107 Å for O.", "The zero-point energy is 65.5 meV per atom, and the vibrational free energy, with it, is 31 meV per atom at 298 K, −66 at 600 K and −250 at 1000 K. At 298 K the entropy is 23.0 and the heat capacity at constant volume 19.1 J/(K·mol of atoms), which is 77% of 3R. These leave out anharmonicity and thermal expansion.", "Along (ζ, 0, 0), ζ = 0: 0 (×3), 91, 112 (×2), 127, 137 (×2), 141, 150, 159, 160, 184, 202, 229, 232 (×2), 254, 308, 316, 322, 331, 358, 372 (×2), 391, 391, 786, 794 (×2), 802, 839, 887, 887, 903; ζ = 1/2*: 73, 79, 89, 94, 110, 119, 122, 127, 137, 140, 152, 155, 179, 190, 192, 192, 209, 223, 293, 302, 314, 337, 341, 348, 366, 373, 378, 386, 785, 793, 802, 811, 826, 886, 890, 895; ζ = 1: 61 (×2), 83 (×2), 99 (×2), 119 (×2), 148 (×2), 149 (×2), 172 (×2), 193 (×2), 202 (×2), 319 (×2), 320 (×2), 346 (×2), 375 (×2), 385 (×2), 781 (×2), 815 (×2), 864 (×2), 889 (×2).", "Along (ζ, ζ, 0), ζ = 0: as above; ζ = 1/4*: 48, 57, 93, 97, 107, 115, 122, 124, 132, 151, 157, 164, 168, 187, 195, 201, 219, 238, 269, 301, 309, 334, 350, 351, 356, 371, 376, 396, 791, 797, 807, 809, 823, 885, 889, 890; ζ = 1/2: 77 (×2), 95 (×2), 111 (×2), 112 (×2), 142 (×2), 157 (×2), 176 (×2), 193 (×2), 222 (×2), 291 (×2), 322 (×2), 356 (×2), 360 (×2), 385 (×2), 796 (×2), 814 (×2), 846 (×2), 889 (×2).", "Along (0, 0, ζ), ζ = 0: 0 (×3), 91, 112 (×2), 127 (×2), 137 (×2), 159, 160 (×2), 171, 184, 229, 232 (×2), 289, 308 (×2), 316, 322, 358, 372 (×2), 391, 401, 794 (×2), 802 (×2), 839, 887, 887, 889; ζ = 1/2*: 37 (×2), 59, 99 (×2), 100, 125 (×2), 139 (×2), 155, 159, 168 (×2), 185, 217, 218 (×2), 300, 314 (×2), 328, 329, 350, 373 (×2), 388, 395, 786 (×2), 811 (×2), 847, 879, 888, 891; ζ = 1: 61 (×2), 83 (×2), 99 (×2), 119 (×2), 148 (×2), 149 (×2), 172 (×2), 193 (×2), 202 (×2), 319 (×2), 320 (×2), 346 (×2), 375 (×2), 385 (×2), 781 (×2), 815 (×2), 864 (×2), 889 (×2)."]}, "run_times": {"this_calculation": ["PBEsol single point, 45 runs: from 4 s (12 atoms, 245 k-points) to 45 s (24 atoms, 36 k-points) on 4 vCPUs (Intel Xeon), summing to 18 min.", "PBEsol relaxation (12 atoms, 75 k-points, 5 steps): 9 s on 4 vCPUs (Intel Xeon).", "PBEsol single point with band energies, 2 runs (12 atoms, 75 k-points): 6 s (bands at 3 k-points) and 20 s (bands at 49 k-points) on 4 vCPUs (Intel Xeon).", "PBEsol DFPT permittivity and Born charges with their ground state (12 atoms, 75 k-points): 21 s on 16 vCPUs (Intel Xeon).", "phonopy, phonon spectrum and thermal properties from given force constants (12 atoms): 5 s on 4 vCPUs (AMD EPYC).", "phonopy, phonon dispersion from given force constants (12 atoms): 2 s on 4 vCPUs (AMD EPYC).", "Together these used 82 vCPU-minutes."]}}